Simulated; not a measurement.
{"formula": "KPb2YBr8", "space_group": "P2/m", "property": "Bader charges", "method": {"name": "r²SCAN+rVV10, with Bader's analysis of the density", "program": "our DFT code", "known_error": "In our tests on over 100 crystals, our DFT code's and VASP's mean charges of an element differed by 0.01 e in the median, and by about 0.3 e at most, in perchlorates, where our DFT code's match a calculation with all the electrons."}, "notes": ["Sites are numbered by element in the order of the structure's list, and are given only where an element's atoms differ by 0.05 e or more.", "A Bader charge is not an oxidation state: in a salt it's usually smaller, and in an alloy it also counts how the atoms share the space.", "Our own script averages the atoms' charges, and gives any maximum of the density on a bond between two like atoms of a non-metal or metalloid to those atoms.", "The values leave out spin–orbit coupling.", "The remaining notes are on the crystal's structure and ground state.", "The gap of a halide in r²SCAN+rVV10 is typically 25 to 35% too narrow, by our tests.", "With spin–orbit coupling a gap in r²SCAN+rVV10 is usually too narrow, so it needn't be nearer the real one than the gap without."], "values": {"mean_charges_e": {"K": 0.84, "Pb": 1.24, "Y": 2.1, "Br": -0.68}, "charges_of_unlike_sites_e": {"Br1": -0.62, "Br2": -0.68, "Br3": -0.7}, "mean_basin_volumes_Å3": {"K": 21.1, "Pb": 25.9, "Y": 14.9, "Br": 41.5}}, "structure": {"cell": {"a": 6.714, "b": 9.012, "c": 7.093, "beta": 90.69}, "sites": [["K", "1a", 0, 0, 0], ["Pb", "2l", 0.5, 0.2494, 0.5], ["Y", "1b", 0, 0.5, 0], ["Br", "2m", 0.2559, 0, 0.6295], ["Br", "2n", 0.2265, 0.5, 0.6674], ["Br", "4o", 0.2498, 0.2791, 0.1439]], "relaxed_in": "r²SCAN+rVV10", "starting_structure": "a calculated one from the Alexandria database"}, "ground_state": {"method": "r²SCAN+rVV10", "program": "our DFT code", "energy_above_hull_meV_per_atom": 54, "magnetic_order": "none"}, "notes_on_the_results": {"notes": ["The basins leave out 2% of the cell, where the density is under 0.001 electrons per bohr³."]}, "run_times": {"this_property": ["Our DFT code, r²SCAN+rVV10 single point with Bader charges (12 atoms, 96 k-points): 19 s on 16 vCPUs (Intel Xeon)."]}}